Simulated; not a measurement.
{"material": "amorphous SiO₂/largely crystalline HfO₂ with an oxide layer of Th, at 3.6×10¹⁴ cations/cm²", "family": "thinner and thicker dipole layers between amorphous silica and largely crystalline hafnia", "design": {"dopant": "Th", "codopant": null, "share": 50, "cations": 4}, "added_cations_1e14_per_cm2": {"Th": 3.63}, "method": "Learned potentials made this structure. NEP89 quenched the two films, and PET-MAD relaxed them, and then, with every mass set to 25 u, melted the middle of the stack at 5000 K, held it at 3200 K for 4.5 ps, cooled it to 1400 K in 9 ps and then to 100 K, and relaxed it. r²SCAN at 500 eV (PAW, Γ point, dipole correction) then relaxed it for up to 12 steps, towards 0.12 eV/Å. Atoms tagged 0 stayed where the potentials put them, and those tagged 2 moved as one body. The undoped stacks' and crystalline oxides' values were calculated beforehand in the DFT code, with the same PAW files. A threshold shift is the vacuum step of a blank, which is the same stack with a layer of HfO₂, less this stack's. The blank's layer has as many cations as this one. What HSE06 adds to the blank is taken from a blank with eight. No cell was tested for whether bonds still join the silica to the hafnia.", "check_against_measurements": "At this dose the method failed its check. With La, Al and Y, mean shifts from the blank were 0.165 V off, where predicting no shift gives 0.166, though the three came out in the measured order. From the stack with no layer, which wasn't the check's zero, they were 0.05 V off. The measured values were interpolated or scaled from other doses, and the other elements and quantities are unchecked at this one. No measured shift was compared for Th.", "limits": "There is no silicon channel, gate metal or fixed charge, and the layer was put at the interface by hand. The potentials have no explicit long-range electrostatics. PET-MAD's energies favour large dipoles more than r²SCAN's do, so it probably exaggerates differences between layers. The slab's free faces can set its gap. The melt's height is fixed by an assumed volume for each oxide, which the added thickness mostly repeats.", "note": "This is one small glass. Its step scatters from glass to glass by 0.6 to 1.2 V, depending on the layer, so only the mean of many is a prediction. A state's shares are as the DFT code divides it among the atoms, and another division would give other shares.", "zero_of_the_shifts": "The blank only adds HfO₂ to HfO₂, which should shift nothing, yet its vacuum step lies 0.21 ± 0.05 V from that of the stack with no layer, for an unknown cause. So the zero of these shifts is unsure by about that much, and those from the blank were mostly more negative than the measured ones.", "threshold_shift_of_all_cells_V": {"mean": -0.391, "standard_error": 0.071, "cells": 128, "mean_from_the_stack_with_no_layer": -0.178}, "r2SCAN": {"vacuum_step_hafnia_less_silica_eV": -0.744, "slab_gap_eV": 4.323, "highest_filled_state_shares": {"O": 0.95, "Si": 0.0, "Hf": 0.03, "Th": 0.01}, "lowest_empty_state_shares": {"O": 0.4, "Si": 0.0, "Hf": 0.59, "Th": 0.01}, "threshold_shift_V": -0.766, "largest_force_left_eV_per_angstrom": 0.213, "dopants": {"Th": {"effective_coordination_number": 5.29, "oxygen_bond_angstrom": 2.313, "share_of_its_oxygens_on_Si": 0.24, "share_of_its_oxygens_on_Hf": 0.76}}, "Si_O_Si_bridges": 44, "oxygens_on_one_Si": 8, "O_O_bonds": 0}, "structure_from_the_learned_potentials": {"cell_angstrom": [10.5, 10.5, 28.0], "elements": "O O O O O O Si O Si Si Si O O O O O Si Si Si O O O O O O Si Si Si O O O Si O O O O Si O O O O Si O O O O Si Si O O Si Si O O Si O O O O O Si Si Si Si O O O Si O O O Si O O Hf O O Hf O Hf O O O Hf O Hf O O O O Hf O Hf Hf Hf Hf O O O O O O Hf O O O Hf O Hf O O O O Hf O O Hf Hf O O O Hf O O Hf O Hf O O O Hf Hf O O O Hf Hf O O O O Hf O O Th O O O O O Th Th O Th O O", "tags": "101110011011010001010010011000100001011110010000100011110011111001010101211122122221221112212111211211222111121122221212211221122111221221112221111111111111", "positions_angstrom": [[7.924, 2.723, 9.79], [5.072, 6.774, 6.516], [5.207, 6.483, 10.029], [8.273, 4.736, 11.644], [1.694, 8.295, 11.752], [7.881, 7.636, 6.179], [1.552, 8.604, 6.522], [7.511, 7.192, 10.953], [3.974, 5.479, 9.87], [4.148, 9.952, 6.354], [8.581, 0.082, 11.668], [2.917, 6.187, 10.833], [2.979, 3.093, 6.424], [1.661, 3.326, 11.97], [3.766, 5.393, 8.246], [9.77, 1.144, 8.611], [4.413, 2.364, 6.655], [6.004, 10.207, 13.556], [8.202, 1.289, 9.015], [4.015, 3.996, 10.596], [1.189, 4.68, 8.005], [5.832, 3.13, 6.347], [1.927, 0.255, 12.264], [2.469, 7.542, 7.386], [9.342, 5.638, 5.458], [1.526, 6.728, 11.421], [3.516, 0.619, 11.974], [9.357, 4.074, 5.905], [6.7, 7.83, 8.371], [0.802, 9.751, 7.385], [0.637, 6.672, 10.066], [0.252, 5.694, 8.866], [4.373, 0.968, 5.807], [9.897, 6.681, 7.866], [2.63, 5.498, 5.923], [7.308, 5.284, 9.23], [3.447, 0.871, 8.808], [3.638, 4.605, 13.254], [0.732, 9.923, 9.979], [3.884, 2.151, 12.552], [8.175, 6.821, 13.528], [7.42, 2.819, 6.627], [1.883, 1.278, 8.625], [6.017, 5.696, 12.57], [0.444, 3.66, 5.817], [4.423, 2.023, 8.244], [1.805, 4.212, 6.549], [0.62, 0.262, 8.625], [6.1, 9.058, 14.71], [3.784, 10.035, 7.947], [9.432, 7.019, 6.326], [6.34, 7.835, 6.793], [4.595, 10.148, 12.704], [9.838, 4.566, 9.612], [6.72, 6.752, 9.596], [4.533, 6.706, 14.573], [8.34, 2.939, 5.219], [7.462, 1.465, 7.56], [3.258, 3.391, 16.418], [3.754, 0.618, 10.382], [3.221, 3.605, 11.98], [7.546, 6.135, 12.225], [5.061, 5.38, 13.82], [3.541, 6.37, 6.972], [8.438, 3.956, 7.303], [7.944, 0.108, 10.121], [2.795, 9.296, 5.649], [8.321, 4.279, 10.019], [5.598, 9.187, 6.229], [9.843, 9.564, 12.078], [0.24, 7.899, 5.782], [0.895, 9.653, 11.547], [7.82, 3.135, 20.763], [5.606, 4.186, 14.733], [2.595, 6.706, 18.624], [1.85, 8.409, 14.504], [7.819, 10.136, 20.764], [3.981, 1.382, 21.26], [3.886, 1.348, 19.122], [1.315, 6.63, 22.355], [7.863, 1.384, 22.72], [10.347, 6.632, 20.961], [10.346, 3.132, 20.963], [10.403, 9.807, 18.235], [2.61, 4.881, 22.731], [1.316, 3.13, 22.356], [10.29, 6.466, 15.265], [8.43, 2.662, 14.249], [9.346, 1.075, 19.082], [7.863, 4.883, 22.718], [6.57, 3.13, 22.35], [1.435, 8.669, 18.669], [9.233, 4.882, 21.248], [8.61, 2.964, 18.689], [1.442, 2.436, 16.381], [7.501, 6.391, 18.629], [0.169, 1.381, 22.776], [3.687, 5.043, 19.132], [0.124, 3.141, 17.731], [5.423, 1.38, 22.781], [6.495, 4.765, 18.617], [7.357, 10.122, 12.644], [1.316, 10.13, 22.356], [0.169, 4.882, 22.777], [2.569, 6.634, 20.774], [3.9, 8.253, 19.192], [10.087, 4.955, 16.832], [9.119, 4.949, 19.07], [7.174, 10.365, 18.559], [10.346, 10.131, 20.965], [10.347, 9.251, 16.309], [6.553, 7.548, 17.176], [5.094, 10.131, 20.968], [6.57, 6.63, 22.349], [2.61, 1.384, 22.732], [5.422, 8.38, 22.781], [7.478, 1.864, 15.746], [9.233, 1.381, 21.248], [8.783, 8.677, 18.899], [2.568, 3.136, 20.773], [7.82, 6.635, 20.763], [4.422, 2.498, 14.882], [6.85, 1.814, 18.718], [2.611, 8.383, 22.73], [3.982, 8.381, 21.258], [8.008, 0.167, 16.74], [4.931, 8.206, 16.249], [5.423, 4.881, 22.781], [7.862, 8.382, 22.718], [5.413, 9.83, 17.881], [3.281, 10.035, 18.471], [1.638, 10.094, 15.448], [0.168, 8.38, 22.778], [5.094, 3.131, 20.968], [3.522, 6.879, 16.857], [6.57, 10.13, 22.35], [9.234, 8.381, 21.248], [1.16, 5.879, 17.49], [5.598, 2.188, 16.446], [8.606, 6.306, 16.988], [5.094, 6.63, 20.966], [3.981, 4.88, 21.26], [2.568, 10.137, 20.774], [8.254, 3.394, 16.802], [10.255, 2.944, 13.226], [6.007, 1.176, 14.265], [1.119, 5.982, 12.772], [3.338, 9.518, 16.498], [9.296, 1.501, 11.896], [2.907, 1.212, 15.079], [2.012, 6.293, 14.897], [4.838, 3.271, 18.304], [0.703, 4.032, 15.266], [8.618, 7.882, 15.407], [1.497, 0.573, 17.481], [0.424, 1.325, 14.967]]}, "structure_after_r2SCAN": {"cell_angstrom": [10.5, 10.5, 28.0], "elements": "O O O O O O Si O Si Si Si O O O O O Si Si Si O O O O O O Si Si Si O O O Si O O O O Si O O O O Si O O O O Si Si O O Si Si O O Si O O O O O Si Si Si Si O O O Si O O O Si O O Hf O O Hf O Hf O O O Hf O Hf O O O O Hf O Hf Hf Hf Hf O O O O O O Hf O O O Hf O Hf O O O O Hf O O Hf Hf O O O Hf O O Hf O Hf O O O Hf Hf O O O Hf Hf O O O O Hf O O Th O O O O O Th Th O Th O O", "tags": "101110011011010001010010011000100001011110010000100011110011111001010101211122122221221112212111211211222111121122221212211221122111221221112221111111111111", "positions_angstrom": [[7.901, 2.748, 9.744], [5.072, 6.774, 6.516], [5.16, 6.592, 9.979], [8.288, 4.813, 11.569], [1.667, 8.282, 11.744], [7.881, 7.636, 6.179], [1.552, 8.604, 6.522], [7.542, 7.245, 10.863], [3.994, 5.51, 9.855], [4.148, 9.952, 6.354], [8.646, 0.29, 11.746], [2.915, 6.143, 10.851], [2.979, 3.093, 6.424], [1.677, 3.408, 11.724], [3.766, 5.393, 8.246], [9.77, 1.144, 8.611], [4.413, 2.364, 6.655], [6.001, 10.521, 13.6], [8.202, 1.289, 9.015], [4.11, 4.007, 10.489], [1.189, 4.68, 8.005], [5.832, 3.13, 6.347], [1.974, 0.254, 12.238], [2.469, 7.542, 7.386], [9.342, 5.638, 5.458], [1.516, 6.716, 11.388], [3.548, 0.606, 11.921], [9.357, 4.074, 5.905], [6.7, 7.83, 8.371], [0.802, 9.751, 7.385], [0.658, 6.696, 10.022], [0.252, 5.694, 8.866], [4.373, 0.968, 5.807], [9.897, 6.681, 7.866], [2.63, 5.498, 5.923], [7.232, 5.282, 9.202], [3.447, 0.871, 8.808], [3.75, 4.461, 13.118], [0.695, 9.932, 10.0], [3.868, 2.144, 12.381], [8.12, 6.931, 13.407], [7.42, 2.819, 6.627], [1.883, 1.278, 8.625], [5.996, 5.743, 12.368], [0.444, 3.66, 5.817], [4.423, 2.023, 8.244], [1.805, 4.212, 6.549], [0.62, 0.262, 8.625], [6.041, 9.449, 14.837], [3.784, 10.035, 7.947], [9.432, 7.019, 6.326], [6.34, 7.835, 6.793], [4.675, 10.223, 12.682], [9.816, 4.579, 9.588], [6.689, 6.769, 9.577], [4.226, 6.796, 14.123], [8.34, 2.939, 5.219], [7.462, 1.465, 7.56], [3.089, 4.028, 16.114], [3.781, 0.522, 10.337], [3.239, 3.572, 11.803], [7.528, 6.199, 12.134], [5.015, 5.514, 13.617], [3.541, 6.37, 6.972], [8.438, 3.956, 7.303], [7.965, 0.188, 10.214], [2.795, 9.296, 5.649], [8.284, 4.301, 9.963], [5.598, 9.187, 6.229], [9.865, 9.696, 12.183], [0.24, 7.899, 5.782], [0.908, 9.677, 11.574], [7.697, 3.897, 20.521], [5.69, 4.511, 14.675], [2.474, 7.438, 18.391], [1.652, 8.939, 14.386], [7.696, 10.898, 20.522], [3.858, 2.144, 21.018], [3.672, 2.168, 18.902], [1.192, 7.393, 22.114], [7.74, 2.146, 22.478], [10.224, 7.395, 20.72], [10.224, 3.894, 20.722], [10.202, 10.526, 18.036], [2.487, 5.643, 22.49], [1.193, 3.893, 22.114], [10.254, 7.066, 15.054], [8.318, 3.182, 13.97], [9.151, 1.82, 18.855], [7.74, 5.645, 22.477], [6.447, 3.892, 22.108], [1.235, 9.384, 18.498], [9.11, 5.644, 21.006], [8.403, 3.716, 18.452], [1.259, 3.088, 16.194], [7.437, 7.08, 18.439], [0.046, 2.143, 22.534], [3.589, 5.804, 18.895], [-0.044, 3.848, 17.518], [5.3, 2.142, 22.539], [6.472, 5.401, 18.399], [7.467, 10.329, 12.833], [1.193, 10.892, 22.114], [0.046, 5.644, 22.536], [2.446, 7.396, 20.532], [3.75, 9.028, 18.9], [9.911, 5.665, 16.614], [9.074, 5.69, 18.802], [7.016, 11.111, 18.354], [10.223, 10.893, 20.723], [10.16, 9.921, 16.108], [6.335, 8.494, 17.648], [4.971, 10.893, 20.726], [6.447, 7.392, 22.107], [2.487, 2.146, 22.491], [5.3, 9.142, 22.539], [7.278, 2.64, 15.498], [9.11, 2.144, 21.006], [8.71, 9.387, 18.777], [2.445, 3.898, 20.531], [7.698, 7.397, 20.521], [4.262, 2.887, 14.682], [6.659, 2.548, 18.553], [2.488, 9.145, 22.488], [3.859, 9.143, 21.017], [7.828, 0.975, 16.564], [4.848, 9.095, 16.541], [5.3, 5.643, 22.539], [7.739, 9.144, 22.476], [5.157, 10.765, 17.706], [2.984, 10.856, 18.338], [1.467, 10.65, 15.274], [0.046, 9.142, 22.536], [4.971, 3.893, 20.726], [3.531, 7.549, 16.648], [6.447, 10.892, 22.108], [9.111, 9.143, 21.006], [1.101, 6.54, 17.216], [5.371, 2.67, 16.299], [8.362, 7.069, 16.641], [4.971, 7.392, 20.725], [3.858, 5.643, 21.018], [2.445, 10.899, 20.532], [8.113, 4.145, 16.546], [10.221, 3.464, 13.048], [5.9, 1.546, 14.123], [1.029, 5.969, 12.705], [3.07, 10.138, 16.419], [9.374, 1.689, 11.899], [2.753, 1.712, 14.932], [2.032, 6.803, 14.817], [4.703, 4.006, 18.012], [0.502, 4.637, 15.082], [8.704, 8.481, 14.915], [1.295, 1.284, 17.339], [0.324, 1.943, 14.764]]}, "run_times": ["melt and quench of 2 cells with the learned potential PET-MAD, 64 runs (156 atoms): 2,173 to 4,870 s each on 4 vCPUs (AMD EPYC, Intel Xeon).", "r²SCAN relaxation, 128 runs (156 atoms): 116 to 802 s each on 16 vCPUs (AMD EPYC, Intel Xeon).", "HSE06 single point, 4 runs (156 atoms): 356 to 681 s each on 16 vCPUs (AMD EPYC, Intel Xeon)."]}